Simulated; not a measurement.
{"formula": "ThCo2Sn2", "space_group": "P4/nmm", "property": "surface energy and work function", "of": {"face": "(1 0 0)", "termination": "ThCo2Sn2, with ThCo2Sn2 at 2.19 Å beneath it as cut"}, "method": {"name": "r²SCAN on a slab", "program": "dft", "known_error": "In our r²SCAN tests on four faces of Fe and Ni, work functions were 0.25 to 1.0 eV too low, and Fe's mean surface energy matched measurement; other magnets' are untested."}, "notes": ["The slab was started in the crystal's magnetic order, and no other was tried at the face.", "The surface stress is rough: in our test on one face of a metal, it went from 0.8 to 1.9 N/m with the mesh and the thickness.", "The moments are sizes, for each element's outermost atoms, however deep those lie. Each is within a sphere whose radius is about 0.4 of its atom's shortest bond, so a change in that bond at the face changes the value by that alone.", "The slab is bare and stoichiometric. A learned potential (PET-OMat) chose its cut and starting positions, from which r²SCAN relaxed it, with its middle held. A reconstruction may have been missed, and no other thickness was tried.", "The values leave out spin–orbit coupling.", "The remaining notes are on the crystal's structure and ground state.", "r²SCAN puts the magnetic metals Cr, Fe and Co too low in energy beside many of their compounds, so one that has been made can seem unstable, most of all where that element is among its competing phases.", "r²SCAN can give a metal moments that are too large, or that the real one lacks, and can choose the wrong order."], "caution": "The crystal's structure or ground state is in some doubt; see the notes after the results.", "values": {"surface_energy_J_per_m2": 1.17, "work_function_eV": 4.18, "tensile_surface_stress_averaged_over_directions_N_per_m": 1.7, "outer_atoms_move_out_from_slab_middle_A": {"Th": -0.29, "Co": {"least": -0.2, "greatest": 0.1}, "Sn": 0.28}, "moment_within_spheres_of_topmost_atoms_μB": {"Co": {"least": 1.42, "greatest": 1.9}}, "their_moment_within_spheres_in_the_crystal_μB": {"Co": 1.26}}, "structure": {"origin_choice": 2, "cell": {"a": 4.42, "c": 10.199}, "sites": [["Th", "2c", 0.25, 0.25, 0.237], ["Co", "2a", 0.75, 0.25, 0], ["Co", "2c", 0.25, 0.25, 0.6311], ["Sn", "2b", 0.75, 0.25, 0.5], ["Sn", "2c", 0.25, 0.25, 0.8744]], "relaxed_in": "r²SCAN", "starting_structure": "a calculated one from the Materials Project", "slab": {"atoms": 60, "thickness_A": 13.3, "surface_cell": {"a": 8.84, "b": 10.2, "gamma": 89.6}}}, "ground_state": {"method": "r²SCAN", "program": "dft", "energy_above_hull_meV_per_atom": 89, "magnetic_order": "antiferromagnetic"}, "notes_on_the_results": {"notes": ["The cut breaks 13.3 Th–Co (3.31 to 3.50 Å), 13.3 Th–Sn (3.32 to 3.50 Å), 8.9 Co–Sn (2.56 to 2.60 Å), 4.4 Sn–Sn (3.09 to 3.12 Å) and 2.2 Co–Co (3.12 Å) bonds per nm², for the two new faces together.", "Another cut of this face gives 1.24 J/m².", "The remaining notes are on the crystal's structure and ground state.", "Learned potentials relaxed some other structures of this formula and put them higher, and DFT didn't calculate them, so one may still be lower.", "In its magnetic order, a distortion strains the crystal by up to 0.6% and shifts atoms by up to 0.05 Å, which is averaged out in the structure that is given."]}, "run_times": {"this_property": ["The learned potential PET-OMat, first guess at the structure, which DFT may not use (20 atoms): 12 s on 4 vCPUs (Intel Xeon).", "The learned potential PET-OMat, screening and relaxations of candidate slabs, 3 runs (at most 96 atoms): from 55 s (1 face) to 7.4 min (8 faces) on 16 vCPUs, summing to 9.4 min.", "r²SCAN relaxation in a fixed cell (60 atoms, 20 k-points, spin-polarised, cell with vacuum, 8 steps): 19 s on one H100 GPU.", "r²SCAN relaxation in a fixed cell, 4 runs (spin-polarised, cell with vacuum): from 4.0 min (40 atoms, 36 k-points, 6 steps) to 8.9 min (60 atoms, 20 k-points, 9 steps) on 16 vCPUs, summing to 22 min.", "r²SCAN single point, 4 runs (spin-polarised): from 7 s (20 atoms, 567 k-points) to 29 s (60 atoms, 42 k-points, cell with vacuum) on one H100 GPU, summing to 57 s.", "r²SCAN single point, 4 runs (spin-polarised): from 3.9 min (40 atoms, 81 k-points, cell with vacuum) to 8.4 min (60 atoms, 35 k-points, cell with vacuum) on 16 vCPUs, summing to 27 min.", "Together these used 16 vCPU-hours and 76 s of an H100.", "These runs were for 5 cuts of its faces together."]}}